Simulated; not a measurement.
{"formula": "C14H13NOS", "space_group": "P2_1", "property": "orbital make-up of the electronic states", "method": {"name": "r²SCAN+rVV10, with Löwdin's projections of the states", "program": "our DFT code", "known_error": "In our tests on 61 crystals, our DFT code and VASP agreed within 0.05 eV on a centre and 1 point on a share nine times in ten, but another choice of orbitals often changes a share by 10 to 60% of itself, and typically moves a centre by 0.1 eV, or by 0.3 for an early metal's d and 0.7 for a metal's p."}, "notes": ["Our DFT code projects the states on free atoms' orbitals, made orthogonal by Löwdin's method, and our own script averages over energy, so counts and shares are approximate.", "A shell's centre is the mean energy of the middle 80% of its filled states, over all its element's atoms, and its marks are the means around their 10% and 90% points. Its count includes its share of the bonds, so a formally empty shell has one too.", "What a shell has below the lowest energy that is counted, as in the 2s bands of N, O and F, is left out, so its count can be short.", "Energies are from the valence-band top, and states are counted down to −12 eV. A shell may have gaps between its marks, so its centre is a mean and needn't be a level. Weight in a distant band can pull a mark far out, and the centre too.", "The shares of the highest filled and the lowest empty state are means over any states that are degenerate with them. Those within 0.3 eV can differ, since a flatter band nearby can outweigh that state.", "The rest of the states lies in shells that aren't named, such as most elements' outer s, or in no orbital, as between the atoms.", "The remaining notes are on the crystal's structure and ground state.", "In a crystal of molecules, the gap in r²SCAN+rVV10 was typically 35 to 45% narrower than by G₀W₀ in our tests."], "structure": {"cell": {"a": 5.752, "b": 12.678, "c": 7.904, "beta": 91.78}, "sites": [["C", "2a", 0.0279, 0, 0.2018], ["C", "2a", 0.072, 0.151, 0.0083], ["C", "2a", 0.052, 0.4116, 0.7016], ["C", "2a", 0.1907, 0.7711, 0.6786], ["C", "2a", 0.2429, 0.0483, 0.2191], ["C", "2a", 0.2335, 0.8533, 0.7923], ["C", "2a", 0.2675, 0.1351, 0.1091], ["C", "2a", 0.3197, 0.2841, 0.6151], ["C", "2a", 0.3471, 0.7528, 0.552], ["C", "2a", 0.3455, 0.6675, 0.4206], ["C", "2a", 0.4328, 0.9149, 0.7806], ["C", "2a", 0.4107, 0.3971, 0.348], ["C", "2a", 0.458, 0.3172, 0.4637], ["C", "2a", 0.4932, 0.2103, 0.7134], ["H", "2a", 0.0373, 0.2128, 0.9169], ["H", "2a", 0.0749, 0.8809, 0.3923], ["H", "2a", 0.0367, 0.7226, 0.6894], ["H", "2a", 0.1128, 0.8685, 0.8921], ["H", "2a", 0.1659, 0.2386, 0.5724], ["H", "2a", 0.1735, 0.6489, 0.3656], ["H", "2a", 0.2549, 0.4448, 0.3563], ["H", "2a", 0.377, 0.0198, 0.3069], ["H", "2a", 0.4213, 0.1841, 0.1039], ["H", "2a", 0.4012, 0.1475, 0.7785], ["H", "2a", 0.4662, 0.8307, 0.1401], ["H", "2a", 0.4657, 0.977, 0.8723], ["H", "2a", 0.416, 0.5944, 0.4751], ["O", "2a", 0.3709, 0.7699, 0.1681], ["N", "2a", 0.2554, 0.3717, 0.722], ["S", "2a", 0.142, 0.5619, 0.9524]], "relaxed_in": "r²SCAN+rVV10", "starting_structure": "a measured one from the Crystallography Open Database"}, "values": {"filled_shells": {"C 2p": {"electrons_per_atom": 2.8, "centre_eV": -4.45, "lower_mark_eV": -8.7, "upper_mark_eV": -0.6}, "H 1s": {"electrons_per_atom": 0.7, "centre_eV": -5.51, "lower_mark_eV": -9.2, "upper_mark_eV": -2.0}, "O 2p": {"electrons_per_atom": 4.7, "centre_eV": -3.48, "lower_mark_eV": -8.1, "upper_mark_eV": -0.7}, "N 2p": {"electrons_per_atom": 3.5, "centre_eV": -3.08, "lower_mark_eV": -7.8, "upper_mark_eV": -0.2}, "S 3p": {"electrons_per_atom": 3.7, "centre_eV": -3.05, "lower_mark_eV": -7.1, "upper_mark_eV": -0.7}}, "shares_within_0.3_eV_of_the_valence_band_top_percent": {"C 2p": 73, "N 2p": 15, "O 2p": 4, "H 1s": 4, "S 3p": 2, "the rest": 2}, "shares_within_0.3_eV_of_the_conduction_band_bottom_percent": {"C 2p": 63, "N 2p": 20, "S 3p": 11, "H 1s": 1, "the rest": 5}, "shares_of_the_highest_filled_state_percent": {"C 2p": 71, "N 2p": 14, "O 2p": 7, "H 1s": 4, "S 3p": 3, "the rest": 2}, "shares_of_the_lowest_empty_state_percent": {"C 2p": 63, "N 2p": 20, "S 3p": 11, "H 1s": 1, "the rest": 5}}, "ground_state": {"method": "r²SCAN+rVV10", "program": "our DFT code", "energy_above_hull_meV_per_atom": 205, "magnetic_order": "none"}, "notes_on_the_results": {"notes": ["The remaining notes are on the crystal's structure and ground state.", "Its volume ends 9% smaller than in the measured structure from which it began. The calculation leaves out thermal and zero-point expansion."]}, "run_times": {"this_property": ["Our DFT code, r²SCAN+rVV10 single point with density of states (60 atoms, 60 k-points, 350-point k-mesh for the density of states): 1.7 min on 16 vCPUs (AMD EPYC)."]}}